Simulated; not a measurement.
{"material": "amorphous Hf₅₂Al₃₂Zr₁₆ oxide", "nominal_atomic_percent": {"Al": 11.27, "Hf": 18.31, "O": 64.79, "Zr": 5.63}, "how_its_cells_were_made": "The learned potential PET-MAD-S 1.6 cooled 6 melts of about 100 atoms (starting temperature 4000 to 4500 K) at 88 to 98 K/ps, with its pressure corrected to DFT's, to 45% of their starting temperature, and then to 300 K in a few ps. VASP, in r²SCAN+rVV10 without spin, then relaxed each glass's atoms and volume at 0 K. Springs kept the hot anions from pairing. So fast a quench leaves more disorder than a real glass has, and the composition may really crystallise or unmix.", "cells": 6, "density": {"method": "The volume that VASP's r²SCAN+rVV10 gave after the learned potential's quench.", "known_error": "It was 4% from the measured density (root mean square) in 45 oxide glasses and dense films.", "g_per_cm3": 7.11}, "thermal_conductivity": {"method": "Calculated by the harmonic theory of Allen and Feldman, in r²SCAN+rVV10 without spin, by our plane-wave PAW DFT code. That relaxed each cell's atoms again at its volume, to 0.003 eV/Å, and found its force constants by perturbation theory, at 500 eV and Γ. They were interpolated to 4×4×4 wavevectors, with the long-ranged forces of the Born charges. A mode's diffusivity sums its couplings to the others by the heat flux, and we gave that sum's delta function a Gaussian's standard deviation of 1.2 to 1.3 meV, which is four spacings of the lower half of the modes. The modes have Bose–Einstein statistics, and the structure is frozen at every temperature. Anharmonicity, the long free paths of sound waves, any electrons' heat and a film's interfaces are left out.", "known_error": "It usually reads low, and it failed its check on films. For about 55 bulk oxide glasses at room temperature, it gave a median 0.8 of the measured value, and 0.65 to 1.1 for eight in ten. About a quarter of those were measured as diffusivities, which we multiplied by our own heat capacities. For 19 oxide and nitride films the median was 0.8 too, but that range was 0.5 to 1.6, and it predicted the changes between one laboratory's films no better than assuming none. In–Zn and In–Ga–Zn oxides read 0.45 to 0.75, and no oxide of Hf or Zr could be checked. Other temperatures are nearly unchecked, and the cold values can be much lower still, as Si₃N₄'s was at 100 K.", "numerical_tests": "In tests on three to fourteen oxide cells each, other k-points, a higher cutoff or HSE06 moved the value at 300 K by under 2%. Twice the atoms moved Al₂O₃'s by 2%, and SiO₂'s by −1 ± 8%. VASP's force constants, with our own sum, agreed within 3% in two cells.", "at_300_k_w_per_m_k": 0.863, "its_standard_error_over_the_cells": 0.02, "by_cell_at_300_k_w_per_m_k": {"1": 0.861, "2": 0.825, "3": 0.797, "4": 0.943, "5": 0.891, "6": 0.861}, "thermal_diffusivity_at_300_k_mm2_per_s": 0.344, "by_temperature_w_per_m_k": {"100 K": 0.386, "150 K": 0.555, "200 K": 0.689, "250 K": 0.789, "300 K": 0.863, "400 K": 0.958, "500 K": 1.01, "600 K": 1.04}}, "minimum_thermal_conductivity": {"method": "Cahill and Pohl's formula, for comparison, with the speeds of sound from Voigt's averages of VASP's r²SCAN+rVV10 elastic constants. For those a learned potential proposed how the ions follow a strain.", "known_error": "For about 75 oxides and nitrides, the value at 300 K was a median 1.0 times the measured one, and 0.7 to 1.6 for eight in ten. Such cells' Young's moduli average about a fifth under the measured ones, so the speeds are probably a tenth low.", "longitudinal_and_transverse_speeds_km_per_s": [5.35, 2.78], "at_300_k_w_per_m_k": 1.0, "at_high_temperature_w_per_m_k": 1.2}, "thermodynamics": {"method": "Our harmonic sums over the same r²SCAN+rVV10 modes of our DFT code, at constant volume.", "known_error": "They weren't checked against measurements. They leave out anharmonicity, expansion, the glass transition and the configurational entropy.", "heat_capacity_j_per_g_k": {"100 K": 0.134, "150 K": 0.209, "200 K": 0.27, "250 K": 0.318, "300 K": 0.353, "400 K": 0.4, "500 K": 0.427, "600 K": 0.443}, "vibrational_entropy_at_300_k_j_per_k_and_mole_of_atoms": 18.0, "zero_point_energy_mev_per_atom": 74.3}, "vibrations": {"method": "Our sums over the same harmonic r²SCAN+rVV10 modes and Allen–Feldman diffusivities of our DFT code, with the cells pooled. A participation ratio is 1 where all atoms share a mode's energy equally.", "known_error": "They weren't checked against measurements. In four cells of various glasses, VASP's wavenumbers agreed within about 5 cm⁻¹ (root mean square). So small a cell describes the lowest band poorly, and overstates a localised mode's participation ratio.", "columns": ["per cent of the modes", "their mean diffusivity in mm²/s", "per cent of the conductivity at 300 K", "their mean participation ratio at Γ", "per cent of the infrared intensity at Γ, by the Born charges of every cell"], "by_wavenumber_per_cm": {"0 to 50": [1.2, 1.0, 5.0, 0.17, 0.1], "50 to 100": [6.5, 0.507, 13.0, 0.2, 0.6], "100 to 150": [8.3, 0.379, 12.2, 0.23, 1.2], "150 to 200": [7.8, 0.346, 10.2, 0.32, 2.7], "200 to 250": [7.6, 0.318, 8.8, 0.38, 6.1], "250 to 300": [7.3, 0.31, 7.9, 0.39, 7.6], "300 to 350": [7.1, 0.309, 7.2, 0.4, 10.0], "350 to 400": [7.1, 0.297, 6.6, 0.38, 10.4], "400 to 450": [7.1, 0.307, 6.3, 0.38, 10.5], "450 to 500": [7.1, 0.308, 5.8, 0.35, 11.4], "500 to 550": [6.4, 0.312, 4.9, 0.34, 9.0], "550 to 600": [5.5, 0.282, 3.4, 0.31, 7.6], "600 to 650": [4.6, 0.272, 2.5, 0.29, 6.7], "650 to 700": [4.1, 0.306, 2.2, 0.29, 4.7], "700 to 750": [3.8, 0.287, 1.7, 0.26, 3.2], "750 to 800": [3.3, 0.247, 1.1, 0.21, 3.4], "800 to 850": [3.1, 0.23, 0.9, 0.16, 2.7], "850 to 900": [1.5, 0.155, 0.3, 0.09, 1.3], "900 to 950": [0.6, 0.082, 0.0, 0.04, 0.5], "950 to 1000": [0.2, 0.044, 0.0, 0.02, 0.3]}}, "dielectric_response": {"method": "Perturbation theory in r²SCAN+rVV10 by our DFT code, on a shifted 2×2×2 mesh, with the ions' part from the harmonic modes at Γ. One soft mode can dominate that part in a cell, so these are medians over every cell.", "known_error": "These weren't themselves checked against measurements. In 356 oxide cells both constants were a median 2% above those of a method in VASP, whose static constant erred by about 25% against measured oxides. That one was 1.6 to 1.8 times too high for five of nine films with much La or Zr, and only 0.4 to 0.6 of the four highest measured constants, those of Nb₂O₅, SrTa₂O₆, LaLuO₃ and a bismuth borate.", "electronic_dielectric_constant": 3.99, "static_dielectric_constant": 16.5, "mean_born_charges_e": {"Al": 3.02, "Hf": 4.85, "O": -2.33, "Zr": 4.99}}, "run_times": ["r²SCAN+rVV10 relaxation, perturbation theory with a field and Allen–Feldman sums in our DFT code, 6 runs (97 to 102 atoms): 507 to 781 s each on 16 vCPUs (AMD EPYC)."]}